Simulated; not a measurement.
{"formula": "HfTiN", "space_group": "Cmmm", "property": "surface energy and work function", "of": {"face": "(1 1 0)", "terminations": ["Ti, with N at 1.02 Å beneath it as cut", "Hf, with N at 1.07 Å beneath it as cut"]}, "method": {"name": "r²SCAN on a slab", "program": "dft", "known_error": "In our r²SCAN tests, work functions were 0.2 eV too low on average and up to 0.7 (37 faces of 16 crystals), and five elements' mean surface energies within 21% of measurement; compounds' are untested."}, "notes": ["The surface stress is rough: in our test on one face of a metal, it went from 0.8 to 1.9 N/m with the mesh and the thickness.", "The cut breaks 49.5 Hf–Ti (3.04 to 3.06 Å), 6.2 Hf–Hf (3.56 Å), 6.2 Hf–N (2.19 Å) and 6.2 Ti–N (2.11 Å) bonds per nm², for the two new faces together.", "The slab's two sides differ, so its energy and stress are their means, and any pair of numbers is in the order of the terminations.", "The slab is bare and stoichiometric. A learned potential (PET-OMat) chose its cut and starting positions, from which r²SCAN relaxed it, with its middle held. A reconstruction may have been missed, and no other thickness was tried.", "The values leave out spin–orbit coupling."], "values": {"mean_surface_energy_J_per_m2": 2.98, "work_function_eV": [3.2, 3.97], "mean_tensile_surface_stress_averaged_over_directions_N_per_m": 3.0, "outer_atoms_move_out_from_slab_middle_A": [{"Ti": -0.26}, {"Hf": -0.23}]}, "structure": {"cell": {"a": 7.005, "b": 7.522, "c": 3.144}, "sites": [["Hf", "4i", 0, 0.2916, 0], ["Ti", "4h", 0.1986, 0, 0.5], ["N", "2a", 0, 0, 0], ["N", "2c", 0.5, 0, 0.5]], "relaxed_in": "r²SCAN", "starting_structure": "a calculated one from the Open Quantum Materials Database", "slab": {"atoms": 18, "thickness_A": 15.4, "surface_cell": {"a": 3.14, "b": 5.14, "gamma": 90.0}}}, "ground_state": {"method": "r²SCAN", "program": "dft", "energy_above_hull_meV_per_atom": 19, "magnetic_order": "none"}, "notes_on_the_results": {"notes": ["Another cut of this face gives 2.68 J/m², as the mean of its two sides.", "Another cut of this face gives 2.72 J/m²."]}, "run_times": {"this_property": ["The learned potential PET-OMat, first guess at the structure, which DFT may not use (6 atoms): 15 s on 4 vCPUs (AMD EPYC).", "The learned potential PET-OMat, screening and relaxations of candidate slabs, 3 runs (at most 112 atoms): from 31 s (1 face) to 2.6 min (13 faces) on 16 vCPUs (AMD EPYC), summing to 3.8 min.", "r²SCAN relaxation in a fixed cell, 6 runs (cell with vacuum): from 23 s (24 atoms, 60 k-points, 5 steps) to 2.4 min (36 atoms, 48 k-points, 7 steps) on 16 vCPUs, summing to 7.9 min.", "r²SCAN relaxation in a fixed cell (48 atoms, 36 k-points, cell with vacuum, 6 steps): 7 s on one H100 GPU.", "r²SCAN single point, 3 runs: from 40 s (6 atoms, 2,736 k-points) to 4.0 min (24 atoms, 144 k-points, cell with vacuum) on 4 vCPUs, summing to 5.8 min.", "r²SCAN single point, 9 runs: from 16 s (6 atoms, 2,592 k-points) to 2.5 min (36 atoms, 108 k-points, cell with vacuum) on 16 vCPUs, summing to 10 min.", "r²SCAN single point (48 atoms, 72 k-points, cell with vacuum): 6 s on one H100 GPU.", "Together these used 6.2 vCPU-hours and 13 s of an H100.", "These runs were for 7 cuts of its faces together."]}}